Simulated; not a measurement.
{"formula": "PdAg2S", "space_group": "Cmcm", "property": "Bader charges", "method": {"name": "r²SCAN, with Bader's analysis of the density", "program": "our DFT code", "known_error": "In our tests on over 100 crystals, our DFT code's and VASP's mean charges of an element differed by 0.01 e in the median, and by about 0.3 e at most, in perchlorates, where our DFT code's match a calculation with all the electrons."}, "notes": ["A Bader charge is not an oxidation state: in a salt it's usually smaller, and in an alloy it also counts how the atoms share the space.", "Our own script averages the atoms' charges, and gives any maximum of the density on a bond between two like atoms of a non-metal or metalloid to those atoms.", "Electrons between the atoms, as in an electride, count as an atom's unless the density has a maximum there.", "The remaining notes are on the crystal's structure and ground state.", "r²SCAN puts Cu's and Ag's filled d levels too high, so such a compound's gap is typically 0.6 to 1.1 eV too narrow, and can close."], "structure": {"cell": {"a": 8.034, "b": 5.817, "c": 5.949}, "sites": [["Pd", "4a", 0, 0, 0], ["Ag", "8g", 0.1917, 0.3285, 0.25], ["S", "4c", 0, 0.6951, 0.25]], "relaxed_in": "r²SCAN", "starting_structure": "a calculated one from the Open Quantum Materials Database"}, "values": {"mean_charges_e": {"Pd": -0.03, "Ag": 0.32, "S": -0.61}, "mean_basin_volumes_Å3": {"Pd": 16.7, "Ag": 17.6, "S": 17.6}}, "ground_state": {"method": "r²SCAN", "program": "our DFT code", "energy_above_hull_meV_per_atom": 38, "magnetic_order": "none"}, "run_times": {"this_property": ["Our DFT code, r²SCAN single point with Bader charges (8 atoms, 600 k-points): 19 s on 4 vCPUs (AMD EPYC)."]}}